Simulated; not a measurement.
{"formula": "Rb2CaMnF6", "space_group": "Fm-3m", "property": "a calculation that gave no result", "of": {"calculation": "magnetocrystalline anisotropy", "settings": {"functional": "r2SCAN", "self-consistent": false}}, "method": {"name": "magnetocrystalline anisotropy, for the crystal as relaxed in r²SCAN+U (U = 1.7 eV on Mn)", "program": "dft"}, "notes": ["The remaining notes are on the crystal's structure and ground state.", "In our tests on five chlorides and bromides, the gap in r²SCAN with a U was up to 1.5 eV too narrow. We have tested no fluoride, whose gap may be several eV too narrow.", "r²SCAN+U can choose the wrong magnetic order, or give one to a crystal that really has none."], "caution": "The crystal's structure or ground state is in some doubt; see the notes after the results.", "structure": {"cell": {"a": 8.684}, "sites": [["Rb", "8c", 0.25, 0.25, 0.25], ["Ca", "4a", 0, 0, 0], ["Mn", "4b", 0.5, 0.5, 0.5], ["F", "24e", 0.2564, 0, 0]], "relaxed_in": "r²SCAN+U (U = 1.7 eV on Mn)", "starting_structure": "a calculated one from the Alexandria database"}, "ground_state": {"method": "r²SCAN+U", "program": "dft", "energy_above_hull_meV_per_atom": 0, "magnetic_order": "ferromagnetic", "kind_of_order_is_decided_in_this_method": false}, "notes_on_the_results": {"notes": ["It gave no orbital moments. Spin–orbit coupling is added to the collinear state by second variation. In r²SCAN the spin moments within atomic spheres are Mn 4.24, F 0.03 μB. This calculation leaves out the U, so its moments and gap differ from the ground state's. The net spin moment gives μ₀M = 0.36 T. Without spin–orbit coupling, and on a rough k-mesh, the gap is about 3.5 eV. The crystal and its order are cubic, so to second order in the coupling no direction is favoured. The fourth-order constant that is left isn't calculated. Orbital moments within atomic spheres are all under 0.002 μB. The finest k-mesh has 64 points, with 98 empty bands and a smearing of 0.05 eV.", "The remaining notes are on the crystal's structure and ground state.", "The magnetic order is undecided, since the lowest states are too close to rank with confidence.", "The gap depends on the order: in r²SCAN+U and on the same k-points, another state, with opposed spins and no net moment, has a gap that is 0.22 eV wider."]}, "run_times": {"this_calculation": ["r²SCAN single point with force-theorem magnetic anisotropy (10 atoms, 4×4×4 k-mesh, spin-polarised): 12 s on 4 vCPUs (AMD EPYC)."]}}